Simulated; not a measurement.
{"material": "amorphous Zr₀.₉Hf₀.₁O₂ on SiGe", "family": "amorphous insulators on silicon, germanium and other cubic channels", "design": {"channel": "SiGe", "host": "Zr", "guest": "Hf", "share": 0.1, "nitrogen": 0}, "what": "one periodic stack of amorphous Zr₀.₉Hf₀.₁O₂ and SiGe(001), with two interfaces", "formula": "Hf4Zr35Ge44O94Si44", "method": "A stack is periodic, with two abrupt interfaces on SiGe(001), and has no native oxide, interlayer, hydrogen or fixed charge. The insulator has just enough extra anions to take the electrons of the faces' cut bonds. The channel is an unstrained, ordered cell of eight atoms, and not a random alloy. The insulator was melted and quenched between the faces by the learned potential PET-MAD, with every mass set to 25 u, under restraints that keep the channel whole, its back bonds free of anions, the anions apart and the film unpolarised. Then r²SCAN relaxed it for up to about eight steps at one k-point, with the channel's inner planes held, and lined up the two sides by the potentials at their atoms. The insulator's edges are medians over 6 cells of the glass alone, which PET-MAD quenched and r²SCAN relaxed. They are from PBE0 with 1/ε∞ of exact exchange, in one snapshot of PET-MAD's zero-point and 300 K vibrations. The channel's edges are HSE06's at r²SCAN's lattice, with the valence edge raised as spin–orbit coupling raises r²SCAN's. The code is our DFT code, but for the channel's lattice and spin–orbit shift and the glass's ε∞, which are VASP's.", "check_against_measurements": {"summary": "This method failed its check, against internal photoemission from one group on 12 channels and photoemission from seven groups on silicon. Between channels, a change in the insulator's conduction edge over the channel's valence edge was 0.68 eV off (root mean square), where 0.5 was allowed and predicting no change gives 0.70. A change of insulator was 0.69 eV off for electrons, against 0.64, and 0.87 for holes, against 0.92. Without silica, both were about twice as far off as predicting no change. Against internal photoemission, the conduction edges of insulators other than silica lay 0.5 eV too low on silicon, on average, and 0.5 eV too high on germanium. Barriers for holes were 0.7 eV too high on average, and Al₂O₃'s and HfO₂'s on silicon 0.9 to 2.3 eV too high. Nine of the alloy channels weren't compared, SiGe among them. The channel's gap, which the barrier for electrons subtracts, is unchecked, as are the density, the permittivity and the bonds.", "properties": {}}, "caveats": ["The potential feels no long-range field, and it sets where the ions near the interface end up, and so the interface's dipole. Melting eight pairs again in r²SCAN moved their mean barriers by up to 0.7 eV, and the standard errors leave that out.", "A stack has a gap if r²SCAN gives it over 0.3 eV at its one k-point. The others are averaged in, and the mean is unsound if they are the majority.", "By our own rule, a cell is partly crystallised if its cations' strongest Bragg peak is over half a perfect crystal's. Glassy ones have 0.15 to 0.4 of it, and some lie between.", "The hybrid's gaps of these glasses can miss those of real films by about 2 eV either way. Silica's is 9.9 eV against a measured 8.9 (Afanas'ev and Stesmans, 2000)."], "this_stack": {"electron_barrier_ev": 1.778, "hole_barrier_ev": 2.916, "r2scan_gap_at_one_k_point_ev": 1.069}, "mean_of_all_stacks": {"electron_barrier_ev": 1.624, "hole_barrier_ev": 3.071, "percent_with_a_gap": 100.0}, "partly_crystallised": false, "strongest_bragg_peak_of_the_cations": 0.373, "mean_atom_of_the_channel_faces": {"bonds_to_insulator_anions": 2.0, "bonds_to_insulator_cations": 0.0, "bonds_along_the_face": 0.0, "share_with_under_four_bonds": 0.0}, "largest_force_left_ev_angstrom": 0.066, "quench_ps": 13.8, "structure_from_learned_potential": {"lattice_angstrom": [[11.106, 0.0, 0.0], [0.0, 11.106, 0.0], [0.0, 0.0, 30.674]], "sites_fractional": [["Si", 0.0333, 0.0186, 0.4483], ["Ge", 0.2421, 0.2275, 0.463], ["Si", 0.0292, 0.5118, 0.4502], ["Ge", 0.2351, 0.7185, 0.4534], ["Si", 0.5411, 0.9974, 0.4573], ["Ge", 0.747, 0.2138, 0.4508], ["Si", 0.5289, 0.516, 0.4574], ["Ge", 0.7372, 0.7309, 0.4478], ["Si", 0.1341, 0.3682, 0.4095], ["Ge", 0.389, 0.1142, 0.4161], ["Si", 0.1309, 0.8698, 0.408], ["Ge", 0.3864, 0.6138, 0.4093], ["Si", 0.6264, 0.3701, 0.4122], ["Ge", 0.8909, 0.1182, 0.4025], ["Si", 0.6242, 0.8707, 0.4038], ["Ge", 0.8882, 0.6196, 0.4067], ["Si", 0.0081, 0.2541, 0.3617], ["Ge", 0.2545, 0.0021, 0.3649], ["Si", 0.0045, 0.7519, 0.3622], ["Ge", 0.2508, 0.498, 0.3631], ["Si", 0.5021, 0.2472, 0.3661], ["Ge", 0.7492, 0.999, 0.3606], ["Si", 0.4989, 0.7465, 0.362], ["Ge", 0.748, 0.4969, 0.364], ["Si", 0.1223, 0.125, 0.3168], ["Ge", 0.3778, 0.375, 0.3168], ["Si", 0.1223, 0.625, 0.3168], ["Ge", 0.3778, 0.875, 0.3168], ["Si", 0.6223, 0.125, 0.3168], ["Ge", 0.8778, 0.375, 0.3168], ["Si", 0.6223, 0.625, 0.3168], ["Ge", 0.8778, 0.875, 0.3168], ["Si", 0.0027, 0.0, 0.2716], ["Ge", 0.2472, 0.25, 0.2716], ["Si", 0.0027, 0.5, 0.2716], ["Ge", 0.2472, 0.75, 0.2716], ["Si", 0.5027, 0.0, 0.2716], ["Ge", 0.7472, 0.25, 0.2716], ["Si", 0.5027, 0.5, 0.2716], ["Ge", 0.7472, 0.75, 0.2716], ["Si", 0.1223, 0.375, 0.2263], ["Ge", 0.3778, 0.125, 0.2263], ["Si", 0.1223, 0.875, 0.2263], ["Ge", 0.3778, 0.625, 0.2263], ["Si", 0.6223, 0.375, 0.2263], ["Ge", 0.8778, 0.125, 0.2263], ["Si", 0.6223, 0.875, 0.2263], ["Ge", 0.8778, 0.625, 0.2263], ["Si", 0.0027, 0.25, 0.181], ["Ge", 0.2472, 0.0, 0.181], ["Si", 0.0027, 0.75, 0.181], ["Ge", 0.2472, 0.5, 0.181], ["Si", 0.5027, 0.25, 0.181], ["Ge", 0.7472, 0.0, 0.181], ["Si", 0.5027, 0.75, 0.181], ["Ge", 0.7472, 0.5, 0.181], ["Si", 0.1223, 0.125, 0.1358], ["Ge", 0.3778, 0.375, 0.1358], ["Si", 0.1223, 0.625, 0.1358], ["Ge", 0.3778, 0.875, 0.1358], ["Si", 0.6223, 0.125, 0.1358], ["Ge", 0.8778, 0.375, 0.1358], ["Si", 0.6223, 0.625, 0.1358], ["Ge", 0.8778, 0.875, 0.1358], ["Si", 0.9983, 0.0045, 0.0911], ["Ge", 0.2457, 0.2587, 0.089], ["Si", 0.9999, 0.5043, 0.088], ["Ge", 0.2477, 0.7508, 0.0914], ["Si", 0.5005, 0.0003, 0.0895], ["Ge", 0.7486, 0.2502, 0.0906], ["Si", 0.4959, 0.5028, 0.093], ["Ge", 0.7451, 0.7507, 0.0879], ["Si", 0.1278, 0.3912, 0.0413], ["Ge", 0.3806, 0.1337, 0.0456], ["Si", 0.1177, 0.8754, 0.0492], ["Ge", 0.373, 0.6212, 0.0469], ["Si", 0.6159, 0.3803, 0.0505], ["Ge", 0.8806, 0.131, 0.0439], ["Si", 0.6131, 0.872, 0.0424], ["Ge", 0.8745, 0.6271, 0.0398], ["Si", 0.0168, 0.2521, 0.0012], ["Ge", 0.2179, 0.03, 0.0074], ["Si", 0.0205, 0.7452, 0.0002], ["Ge", 0.2375, 0.5388, 0.9889], ["Si", 0.534, 0.2377, 0.0041], ["Ge", 0.7367, 0.0121, 0.0001], ["Si", 0.502, 0.7258, 0.0009], ["Ge", 0.7056, 0.5157, 0.9994], ["O", 0.1151, 0.6465, 0.9812], ["O", 0.977, 0.3177, 0.9554], ["O", 0.7442, 0.7543, 0.5939], ["O", 0.6009, 0.9605, 0.8325], ["O", 0.7256, 0.8406, 0.6734], ["O", 0.9527, 0.9645, 0.4875], ["O", 0.2576, 0.2475, 0.9189], ["Zr", 0.4497, 0.9874, 0.6385], ["Zr", 0.1638, 0.8053, 0.8214], ["O", 0.4203, 0.1667, 0.796], ["Zr", 0.3912, 0.1316, 0.9255], ["O", 0.8684, 0.5157, 0.8149], ["Hf", 0.3183, 0.7109, 0.5652], ["O", 0.4891, 0.2826, 0.9562], ["O", 0.9044, 0.5368, 0.6908], ["O", 0.7614, 0.9758, 0.5627], ["Zr", 0.847, 0.6925, 0.8403], ["O", 0.9504, 0.2134, 0.5674], ["O", 0.6023, 0.6315, 0.9814], ["Zr", 0.7858, 0.3564, 0.8008], ["Zr", 0.9836, 0.9183, 0.9067], ["Zr", 0.7284, 0.4755, 0.6818], ["Zr", 0.5131, 0.279, 0.6542], ["Zr", 0.3381, 0.8067, 0.7221], ["O", 0.3205, 0.7419, 0.8604], ["O", 0.5638, 0.1441, 0.8945], ["O", 0.0001, 0.9769, 0.5867], ["O", 0.6277, 0.6212, 0.4662], ["O", 0.2895, 0.7554, 0.5059], ["O", 0.7016, 0.3085, 0.6522], ["O", 0.7228, 0.4474, 0.5437], ["O", 0.6996, 0.7317, 0.8041], ["O", 0.034, 0.676, 0.831], ["O", 0.278, 0.2629, 0.5184], ["Zr", 0.3384, 0.8588, 0.9152], ["Zr", 0.2526, 0.1416, 0.6973], ["Hf", 0.0172, 0.1688, 0.6252], ["Zr", 0.8793, 0.4462, 0.914], ["Zr", 0.0599, 0.4914, 0.8149], ["O", 0.473, 0.6197, 0.8191], ["O", 0.3669, 0.6181, 0.7155], ["O", 0.9584, 0.4394, 0.4875], ["O", 0.3648, 0.161, 0.6243], ["O", 0.9913, 0.3294, 0.785], ["O", 0.5219, 0.9221, 0.502], ["Zr", 0.1259, 0.5141, 0.6066], ["Zr", 0.3582, 0.5512, 0.8724], ["O", 0.0864, 0.5247, 0.7503], ["Zr", 0.6877, 0.081, 0.7952], ["O", 0.808, 0.3515, 0.7303], ["O", 0.4556, 0.8038, 0.6665], ["O", 0.7182, 0.4228, 0.9503], ["O", 0.9393, 0.1478, 0.729], ["Zr", 0.2847, 0.0729, 0.8123], ["O", 0.9976, 0.0931, 0.9055], ["Hf", 0.895, 0.0599, 0.5366], ["O", 0.8576, 0.8596, 0.8666], ["O", 0.334, 0.8924, 0.7941], ["O", 0.7602, 0.7919, 0.4996], ["O", 0.1765, 0.7469, 0.7581], ["O", 0.8442, 0.1549, 0.8142], ["O", 0.8484, 0.6132, 0.8995], ["O", 0.1503, 0.6998, 0.5931], ["O", 0.3897, 0.4344, 0.7648], ["Zr", 0.4892, 0.801, 0.822], ["O", 0.9105, 0.7431, 0.7457], ["Zr", 0.0121, 0.1305, 0.7866], ["O", 0.4882, 0.4252, 0.8776], ["O", 0.6398, 0.1016, 0.4674], ["O", 0.6423, 0.144, 0.9955], ["Zr", 0.5142, 0.301, 0.7658], ["O", 0.6466, 0.1804, 0.7406], ["Zr", 0.6041, 0.7293, 0.6402], ["O", 0.6308, 0.2557, 0.8216], ["Zr", 0.6402, 0.8399, 0.5444], ["Zr", 0.782, 0.1786, 0.6913], ["Zr", 0.8388, 0.8902, 0.6239], ["O", 0.5114, 0.7766, 0.7549], ["O", 0.5568, 0.4142, 0.705], ["O", 0.5777, 0.1052, 0.6591], ["O", 0.3991, 0.2478, 0.7097], ["O", 0.6359, 0.4506, 0.7816], ["O", 0.7548, 0.9643, 0.7532], ["Zr", 0.3138, 0.3116, 0.5804], ["Zr", 0.0513, 0.6829, 0.7096], ["O", 0.9378, 0.2895, 0.6615], ["O", 0.8589, 0.0692, 0.646], ["O", 0.9761, 0.7989, 0.651], ["O", 0.1853, 0.0976, 0.755], ["O", 0.5665, 0.8975, 0.6028], ["O", 0.1636, 0.3083, 0.7068], ["Zr", 0.5666, 0.4951, 0.5645], ["O", 0.112, 0.1445, 0.9907], ["O", 0.7798, 0.3539, 0.873], ["O", 0.4858, 0.9787, 0.9448], ["O", 0.758, 0.9755, 0.9437], ["O", 0.2875, 0.5121, 0.5723], ["O", 0.1473, 0.1888, 0.8352], ["O", 0.6338, 0.5455, 0.6278], ["O", 0.3052, 0.8758, 0.5971], ["O", 0.398, 0.7649, 0.9666], ["Zr", 0.0956, 0.238, 0.896], ["O", 0.1238, 0.6088, 0.4703], ["O", 0.2613, 0.9994, 0.953], ["O", 0.2928, 0.5348, 0.935], ["O", 0.1896, 0.7962, 0.6797], ["O", 0.3547, 0.9868, 0.6984], ["O", 0.8218, 0.214, 0.503], ["O", 0.2283, 0.494, 0.8381], ["Zr", 0.2966, 0.4437, 0.7041], ["O", 0.0838, 0.9632, 0.8149], ["Zr", 0.6105, 0.3198, 0.8966], ["Zr", 0.6184, 0.9646, 0.9013], ["Zr", 0.7404, 0.7905, 0.7404], ["O", 0.0239, 0.3996, 0.876], ["O", 0.1466, 0.8515, 0.8934], ["O", 0.347, 0.0185, 0.874], ["Zr", 0.5171, 0.5785, 0.7549], ["O", 0.3571, 0.4014, 0.6465], ["O", 0.5231, 0.8115, 0.8894], ["O", 0.1424, 0.5368, 0.671], ["O", 0.1424, 0.0553, 0.6513], ["O", 0.5022, 0.3383, 0.5868], ["O", 0.655, 0.6363, 0.708], ["O", 0.9678, 0.4801, 0.5824], ["O", 0.4813, 0.4764, 0.5048], ["Hf", 0.1344, 0.8723, 0.6238], ["Zr", 0.8824, 0.3766, 0.5402], ["O", 0.1484, 0.3117, 0.6071], ["Zr", 0.9929, 0.3843, 0.7165], ["O", 0.5064, 0.6827, 0.5707], ["O", 0.9646, 0.8359, 0.9651], ["O", 0.1221, 0.1174, 0.4715]]}, "structure_after_r2scan": {"lattice_angstrom": [[11.106, 0.0, 0.0], [0.0, 11.106, 0.0], [0.0, 0.0, 30.674]], "sites_fractional": [["Si", 0.0282, 0.0191, 0.4475], ["Ge", 0.2361, 0.23, 0.4615], ["Si", 0.0251, 0.5122, 0.4487], ["Ge", 0.2312, 0.7195, 0.4525], ["Si", 0.5363, 0.9999, 0.4544], ["Ge", 0.743, 0.2153, 0.4486], ["Si", 0.5266, 0.5164, 0.4561], ["Ge", 0.7341, 0.7338, 0.4474], ["Si", 0.131, 0.3685, 0.409], ["Ge", 0.384, 0.1174, 0.4157], ["Si", 0.1277, 0.8696, 0.4083], ["Ge", 0.3831, 0.6156, 0.4093], ["Si", 0.6238, 0.37, 0.4116], ["Ge", 0.888, 0.1197, 0.4017], ["Si", 0.6226, 0.8703, 0.4031], ["Ge", 0.8849, 0.6229, 0.4067], ["Si", 0.0071, 0.2538, 0.3609], ["Ge", 0.2523, 0.0012, 0.3645], ["Si", 0.0031, 0.7517, 0.3618], ["Ge", 0.2495, 0.4975, 0.3626], ["Si", 0.5005, 0.2468, 0.3653], ["Ge", 0.7482, 0.9979, 0.36], ["Si", 0.4977, 0.7458, 0.3614], ["Ge", 0.7467, 0.4971, 0.3637], ["Si", 0.1223, 0.125, 0.3168], ["Ge", 0.3778, 0.375, 0.3168], ["Si", 0.1223, 0.625, 0.3168], ["Ge", 0.3778, 0.875, 0.3168], ["Si", 0.6223, 0.125, 0.3168], ["Ge", 0.8778, 0.375, 0.3168], ["Si", 0.6223, 0.625, 0.3168], ["Ge", 0.8778, 0.875, 0.3168], ["Si", 0.0027, 0.0, 0.2716], ["Ge", 0.2472, 0.25, 0.2716], ["Si", 0.0027, 0.5, 0.2716], ["Ge", 0.2472, 0.75, 0.2716], ["Si", 0.5027, 0.0, 0.2716], ["Ge", 0.7472, 0.25, 0.2716], ["Si", 0.5027, 0.5, 0.2716], ["Ge", 0.7472, 0.75, 0.2716], ["Si", 0.1223, 0.375, 0.2263], ["Ge", 0.3778, 0.125, 0.2263], ["Si", 0.1223, 0.875, 0.2263], ["Ge", 0.3778, 0.625, 0.2263], ["Si", 0.6223, 0.375, 0.2263], ["Ge", 0.8778, 0.125, 0.2263], ["Si", 0.6223, 0.875, 0.2263], ["Ge", 0.8778, 0.625, 0.2263], ["Si", 0.0027, 0.25, 0.181], ["Ge", 0.2472, 0.0, 0.181], ["Si", 0.0027, 0.75, 0.181], ["Ge", 0.2472, 0.5, 0.181], ["Si", 0.5027, 0.25, 0.181], ["Ge", 0.7472, 0.0, 0.181], ["Si", 0.5027, 0.75, 0.181], ["Ge", 0.7472, 0.5, 0.181], ["Si", 0.1223, 0.125, 0.1358], ["Ge", 0.3778, 0.375, 0.1358], ["Si", 0.1223, 0.625, 0.1358], ["Ge", 0.3778, 0.875, 0.1358], ["Si", 0.6223, 0.125, 0.1358], ["Ge", 0.8778, 0.375, 0.1358], ["Si", 0.6223, 0.625, 0.1358], ["Ge", 0.8778, 0.875, 0.1358], ["Si", 0.9967, 0.0058, 0.0912], ["Ge", 0.2456, 0.2592, 0.0889], ["Si", 0.9977, 0.5053, 0.0882], ["Ge", 0.2465, 0.7523, 0.0916], ["Si", 0.4991, 0.0009, 0.0892], ["Ge", 0.7474, 0.2509, 0.0904], ["Si", 0.4939, 0.5031, 0.0929], ["Ge", 0.743, 0.7515, 0.0877], ["Si", 0.125, 0.3908, 0.0417], ["Ge", 0.3785, 0.1334, 0.0441], ["Si", 0.1159, 0.8765, 0.0491], ["Ge", 0.3709, 0.6225, 0.0468], ["Si", 0.6128, 0.3792, 0.0499], ["Ge", 0.8785, 0.1313, 0.043], ["Si", 0.6111, 0.8727, 0.0415], ["Ge", 0.8711, 0.6261, 0.0393], ["Si", 0.0152, 0.2525, 0.0013], ["Ge", 0.213, 0.0315, 0.0067], ["Si", 0.0176, 0.7454, 0.0011], ["Ge", 0.2327, 0.5398, 0.99], ["Si", 0.5323, 0.2377, 0.0027], ["Ge", 0.7336, 0.0137, 0.9999], ["Si", 0.4988, 0.7266, 0.0004], ["Ge", 0.6997, 0.5153, 0.9988], ["O", 0.1143, 0.6503, 0.9808], ["O", 0.974, 0.3192, 0.9556], ["O", 0.7315, 0.7632, 0.5938], ["O", 0.5912, 0.9577, 0.8327], ["O", 0.7128, 0.8486, 0.6727], ["O", 0.9462, 0.9692, 0.4872], ["O", 0.256, 0.2424, 0.9154], ["Zr", 0.4367, 0.9933, 0.6386], ["Zr", 0.1497, 0.8107, 0.8224], ["O", 0.4211, 0.1575, 0.7945], ["Zr", 0.389, 0.1292, 0.926], ["O", 0.8572, 0.5177, 0.8136], ["Hf", 0.3078, 0.7152, 0.5652], ["O", 0.4846, 0.2813, 0.9548], ["O", 0.89, 0.5449, 0.6907], ["O", 0.751, 0.9831, 0.5615], ["Zr", 0.8355, 0.6941, 0.8394], ["O", 0.9368, 0.2191, 0.5674], ["O", 0.5988, 0.6323, 0.9804], ["Zr", 0.7732, 0.3601, 0.7998], ["Zr", 0.9658, 0.9209, 0.9082], ["Zr", 0.7139, 0.4824, 0.6835], ["Zr", 0.501, 0.2847, 0.6543], ["Zr", 0.3246, 0.8132, 0.7223], ["O", 0.3068, 0.744, 0.8608], ["O", 0.5606, 0.1398, 0.8934], ["O", 0.9898, 0.9841, 0.5861], ["O", 0.6265, 0.6203, 0.4631], ["O", 0.2821, 0.757, 0.5057], ["O", 0.6884, 0.3153, 0.6539], ["O", 0.7143, 0.4513, 0.5434], ["O", 0.6892, 0.7318, 0.8022], ["O", 0.0219, 0.6785, 0.8297], ["O", 0.2705, 0.2666, 0.5171], ["Zr", 0.3297, 0.858, 0.9158], ["Zr", 0.2383, 0.1475, 0.6982], ["Hf", 0.0052, 0.1752, 0.625], ["Zr", 0.8716, 0.4473, 0.9144], ["Zr", 0.0495, 0.4923, 0.8151], ["O", 0.461, 0.6241, 0.8191], ["O", 0.3543, 0.6246, 0.7151], ["O", 0.9516, 0.4421, 0.4862], ["O", 0.3545, 0.1665, 0.623], ["O", 0.982, 0.3323, 0.7841], ["O", 0.514, 0.9273, 0.4996], ["Zr", 0.1163, 0.5195, 0.6064], ["Zr", 0.3485, 0.5526, 0.8728], ["O", 0.0726, 0.5333, 0.7508], ["Zr", 0.6612, 0.0901, 0.7959], ["O", 0.7999, 0.3577, 0.7298], ["O", 0.4435, 0.8105, 0.6664], ["O", 0.7115, 0.423, 0.9495], ["O", 0.9273, 0.1446, 0.7291], ["Zr", 0.2755, 0.0778, 0.8134], ["O", 0.9849, 0.0954, 0.9042], ["Hf", 0.8861, 0.0654, 0.5356], ["O", 0.841, 0.8603, 0.8671], ["O", 0.3182, 0.8976, 0.7945], ["O", 0.7493, 0.7929, 0.5002], ["O", 0.1629, 0.7549, 0.7578], ["O", 0.8237, 0.1602, 0.8116], ["O", 0.8399, 0.6129, 0.898], ["O", 0.1396, 0.7046, 0.5932], ["O", 0.3747, 0.4412, 0.7653], ["Zr", 0.4738, 0.8056, 0.8226], ["O", 0.8971, 0.758, 0.7441], ["Zr", 0.9982, 0.1336, 0.7872], ["O", 0.4795, 0.4283, 0.8771], ["O", 0.6374, 0.1018, 0.4647], ["O", 0.6406, 0.1455, 0.9919], ["Zr", 0.498, 0.3087, 0.7659], ["O", 0.6348, 0.1976, 0.7411], ["Zr", 0.5926, 0.7355, 0.6398], ["O", 0.6143, 0.2677, 0.8228], ["Zr", 0.6298, 0.8495, 0.5435], ["Zr", 0.7723, 0.1842, 0.6927], ["Zr", 0.8268, 0.898, 0.6236], ["O", 0.4963, 0.7832, 0.7553], ["O", 0.5362, 0.4248, 0.704], ["O", 0.5634, 0.1108, 0.6598], ["O", 0.3853, 0.2542, 0.7098], ["O", 0.6251, 0.456, 0.7788], ["O", 0.7242, 0.9764, 0.7518], ["Zr", 0.3039, 0.3146, 0.5796], ["Zr", 0.039, 0.6916, 0.7099], ["O", 0.9274, 0.294, 0.6621], ["O", 0.8452, 0.0768, 0.6455], ["O", 0.9642, 0.8067, 0.6502], ["O", 0.1752, 0.1071, 0.7563], ["O", 0.5523, 0.9049, 0.6018], ["O", 0.1521, 0.3159, 0.7064], ["Zr", 0.5585, 0.5001, 0.5645], ["O", 0.1102, 0.147, 0.9873], ["O", 0.7712, 0.3574, 0.8722], ["O", 0.4815, 0.9741, 0.944], ["O", 0.757, 0.9739, 0.9435], ["O", 0.277, 0.5179, 0.5717], ["O", 0.137, 0.1901, 0.8359], ["O", 0.6257, 0.5523, 0.628], ["O", 0.2925, 0.8816, 0.5966], ["O", 0.3934, 0.7622, 0.966], ["Zr", 0.0881, 0.238, 0.8976], ["O", 0.121, 0.6084, 0.4685], ["O", 0.2568, 0.9991, 0.9524], ["O", 0.2849, 0.5335, 0.9353], ["O", 0.1774, 0.8009, 0.6791], ["O", 0.3402, 0.9928, 0.6988], ["O", 0.8151, 0.2184, 0.5013], ["O", 0.2174, 0.4955, 0.8386], ["Zr", 0.2867, 0.4498, 0.7036], ["O", 0.0686, 0.9669, 0.8133], ["Zr", 0.6022, 0.3194, 0.8947], ["Zr", 0.6148, 0.9591, 0.9011], ["Zr", 0.7253, 0.8011, 0.7401], ["O", 0.014, 0.3976, 0.8756], ["O", 0.1302, 0.8577, 0.8924], ["O", 0.3419, 0.0152, 0.8735], ["Zr", 0.5041, 0.5861, 0.7549], ["O", 0.342, 0.4058, 0.6456], ["O", 0.5134, 0.8089, 0.8889], ["O", 0.1279, 0.5407, 0.6712], ["O", 0.13, 0.0614, 0.6515], ["O", 0.4921, 0.3448, 0.5871], ["O", 0.6409, 0.6458, 0.7077], ["O", 0.9611, 0.4848, 0.5805], ["O", 0.478, 0.4815, 0.504], ["Hf", 0.1229, 0.8779, 0.6236], ["Zr", 0.8741, 0.381, 0.539], ["O", 0.1379, 0.3144, 0.6058], ["Zr", 0.9828, 0.3946, 0.7158], ["O", 0.4954, 0.6869, 0.5709], ["O", 0.9591, 0.8339, 0.9656], ["O", 0.1178, 0.1187, 0.4696]]}, "definitions": "The barrier for holes is the channel's valence edge less the insulator's, and that for electrons is the insulator's conduction edge less the channel's. By our own rule, the glass's valence edge passes over one filled level for every 20 anions, which in oxides usually puts it 0.2 to 0.7 eV under the highest, and with nitrogen can put it further. Its conduction edge passes over up to as many empty levels that are spread over fewer than ten atoms.", "run_times": ["r²SCAN and HSE06 on the channel's crystal in our DFT code (8 atoms): 40 s on 16 vCPUs (AMD EPYC).", "melt, quench and vibrations of the glass with PET-MAD, 6 runs (99 atoms): 2,124 to 2,845 s each on 4 vCPUs (AMD EPYC).", "r²SCAN relaxation of the glass in our DFT code, 6 runs (99 atoms): 138 to 307 s each on 16 vCPUs (AMD EPYC).", "levels of the glass in our DFT code, once with HSE06 and twice with dielectric-dependent PBE0, 6 runs (99 atoms): 221 to 571 s each on 16 vCPUs (AMD EPYC, Intel Xeon).", "melt and quench of the insulator on the channel with PET-MAD, 10 runs (221 atoms): 584 to 1,356 s each on 16 vCPUs (AMD EPYC, Intel Xeon).", "r²SCAN relaxation of the stack in our DFT code, 10 runs (221 atoms): 217 to 751 s each on 16 vCPUs (AMD EPYC, Intel Xeon)."]}